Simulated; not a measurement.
{"formula": "Y2RhPd", "space_group": "P4/mmm", "property": "optical response and colour of a metal", "method": {"name": "r²SCAN", "program": "dft", "known_error": "In our tests on 21 metals, its reflectance near 633 nm missed the measured one by 4 percentage points in the median, but by 19 to 28 in copper, TiN and AuAl₂, and in an earlier test by 38 in VN."}, "notes": ["The spectrum is that of independent particles, without local fields or spin–orbit coupling. The free electrons' damping isn't calculated, but taken as 0.1 eV. The transitions between bands are smeared by 0.1 eV, and their lifetimes, which would smooth peaks and dips, are left out.", "A reflectance is a flat surface's at normal incidence, and the colour is that of its mirror reflection in daylight. They and ε are means over polarisations. The film is free-standing and has that mean ε, and the sunlight is AM1.5G. The sphere is far smaller than the wavelength, and a value for a range is a mean over photon energy.", "The lowest plasmon is taken as the first energy at which ε₁ rises through zero with an ε₂ under 2, or under 5 if that zero is sharp. The strongest peak of energy loss can lie far higher. Over 8 eV ε₁ often grazes zero, so the plasmon can be many eV wide, and another zero could have counted. Its energy hasn't been tested against measurement."], "caution": "The crystal's structure or ground state is in some doubt; see the notes after the results.", "values": {"unscreened_plasma_energy_of_free_electrons_eV": 5.56, "least_unscreened_plasma_energy_over_polarisations_eV": 5.1, "polarisation_of_plasmon_and_onset": "across c", "lowest_plasmon_eV": 11.2, "interband_onset_eV": null, "reflectance_percent": {"450 nm": 40, "550 nm": 41, "633 nm": 55, "650 nm": 58}, "permittivity_at_633_nm": {"ε1": -4.8, "ε2": 8.4}, "interband_ε2": {"0.5 eV": 40, "0.75 eV": 32, "1 eV": 25, "1.25 eV": 19, "1.5 eV": 13, "2 eV": 7.8, "3 eV": 7.9, "5 eV": 9.1}, "plasmonic_quality_−ε1/ε2_at_633_nm": 0.57, "colour_CIELAB": {"L*": 72, "a*": 8, "b*": 4, "C*": 9}, "sunlight_absorbed_by_an_opaque_piece_percent": 39, "daylight_through_a_10_nm_film_percent": 45, "width_of_hyperbolic_range_eV": 0.0, "absorption_of_a_small_sphere_in_water_um2_per_um3": {"400 to 700 nm": 26, "700 to 1350 nm": 6.3}, "mean_interband_ε2_from_800_to_2500_nm": 25}, "structure": {"cell": {"a": 4.902, "c": 3.437}, "sites": [["Y", "2e", 0, 0.5, 0.5], ["Rh", "1a", 0, 0, 0], ["Pd", "1c", 0.5, 0.5, 0]], "relaxed_in": "r²SCAN", "starting_structure": "a calculated one from the Alexandria database"}, "ground_state": {"method": "r²SCAN", "program": "dft", "energy_above_hull_meV_per_atom": 21, "magnetic_order": "none"}, "notes_on_the_results": {"notes": ["The free electrons' plasma energy is 5.56 eV (5.8 across c and 5.1 along c). The plasmon is given for light polarised across c, where the crystal conducts best. That polarisation's ε₁ first rises through zero at 2.34 eV, but with an ε₂ of 8.4 that is too damped to count as a plasmon. The lowest zero that is sharp, or has little loss, is the plasmon at 11.20 eV.", "Up to 8 eV, the mean ε₂ of the transitions between bands has a local peak of 10 at 5.3 eV. For light polarised across c, the ε₂ of the transitions between bands is already over 1 at 0.3 eV, the lowest energy that is looked at, so no onset is given. A clear window, in which it stays under 1 just above the plasmon, is looked for only where the plasmon lies under 5 eV.", "At 633 nm, depending on the polarisation, it reflects 57% across c and 51% along c, a contrast of 6 points.", "The absorption of a small sphere of it in water has no strong, clear peak between 0.5 and 5 eV. The sphere's plasmon needs ε₁ near −3.5 and a small ε₂.", "From 2.54 eV to 2.89 eV, ε₁ is negative for one polarisation and positive for another, and that is the widest of several such stretches. But to count as hyperbolic it has to be larger in size than ε₂ in both, and no such range is 0.05 eV wide. Within that stretch it comes nearest at 2.72 eV, where ε is −0.62 + 8.8i across c and 1.9 + 9.4i along c.", "The remaining notes are on the crystal's structure and ground state.", "Another structure of this formula, one from Alexandria in space group P4/mmm too but with its atoms arranged differently, lies 7 meV per atom below the crystal."]}, "run_times": {"this_property": ["r²SCAN single point with independent-particle optics (4 atoms, 700 k-points, 175-point k-mesh for the optics, 75 bands, k·p interpolation between the k-points): 59 s on 4 vCPUs (Intel Xeon)."]}}